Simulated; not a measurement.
{"formula": "MgFeF5", "space_group": "P2_1/c", "property": "relaxed structure and formation energy", "method": {"name": "r²SCAN+U (U = 2.5 eV on Fe)", "program": "dft", "known_error": "On oxides and halides with a U in our tests, it missed measured formation enthalpies by 0.03 eV per atom and volumes by 1% on average. Its competing phases and elements may have used any of our builds. Put on one zero, their energies agreed within 0.13 meV per atom in nine of ten, but about one magnetic run in fifty ended in another state."}, "notes": ["The hull is built from a list of measured and predicted phases of these elements, in the same method. Most of those were relaxed by a learned potential and then loosely by DFT, which in a few left the potential's cell as it was.", "The energies of the metals with a U, and of O₂, F₂ and Cl₂, each have a shift that is fitted to measured formation enthalpies.", "In our tests on fluorides of Cr and Co, the method favoured the metal's higher valence by about 0.2 eV per metal atom, which bears on the energy above the hull.", "A label such as F1 counts that element's sites, in the structure's order.", "The formation energy is relative to hcp Mg, Fe's fitted energy and F₂'s fitted energy.", "In our tests on five chlorides and bromides, the gap in r²SCAN with a U was up to 1.5 eV too narrow. We have tested no fluoride, whose gap may be several eV too narrow.", "r²SCAN+U can choose the wrong magnetic order, or give one to a crystal that really has none."], "values": {"formation_energy_eV_per_atom": -3.098, "energy_above_hull_meV_per_atom": 59, "band_gap_eV": 3.81, "gap_is_direct": false, "least_direct_gap_eV": 3.83, "density_g_per_cm3": 3.42, "volume_Å3_per_atom": 12.16, "magnetic_order": "antiferromagnetic", "kind_of_order_is_decided_in_this_method": true, "net_moment_μB_per_formula_unit": 0.0, "dimensions_of_bonding": 3, "is_polar": false, "nearest_neighbours_Å": {"Fe–F": 1.86, "Mg–F": 1.93}, "neighbours": {"Mg": "6 F at 1.93 to 2.22 Å [MgF₆ octahedron, uneven bonds, angles 72 to 118°]", "Fe": "6 F at 1.86 to 2.02 Å [FeF₆ octahedron, angles 79 to 102°]", "F1, F3 and F5": "1 Fe at 1.86 to 1.93 Å and 1 Mg at 1.93 to 1.96 Å", "F2": "1 Fe at 1.95 Å and 2 Mg at 2.01 and 2.08 Å", "F4": "2 Fe at 1.99 and 2.02 Å (136° apart) and 1 Mg at 2.22 Å"}, "shortest_distances_of_other_pairs_Å": {"Mg–Mg": 3.24, "Mg–Fe": 3.26, "Fe–Fe": 3.72}, "lowest_mixture_of_other_formulas": [{"formula": "FeF3", "space_group": "R-3c", "share_of_atoms": 0.571, "formation_energy_eV_per_atom": -2.638, "structure_is_from": "the Materials Project"}, {"formula": "MgF2", "space_group": "P4_2/mnm", "share_of_atoms": 0.429, "formation_energy_eV_per_atom": -3.849, "structure_is_from": "the Materials Project"}], "energy_above_that_mixture_meV_per_atom": 59}, "structure": {"cell": {"a": 5.053, "b": 9.605, "c": 7.423, "beta": 109.14}, "sites": [["Mg", "4e", 0.0217, 0.0136, 0.2222], ["Fe", "4e", 0.3953, 0.2388, 0.6238], ["F", "4e", 0.0915, 0.1138, 0.6109], ["F", "4e", 0.1425, 0.1075, 1.0093], ["F", "4e", 0.291, 0.6415, 0.3376], ["F", "4e", 0.3298, 0.1797, 0.3563], ["F", "4e", 0.3649, 0.5911, 0.7709]], "relaxed_in": "r²SCAN+U (U = 2.5 eV on Fe)", "before_relaxation": {"source": "a calculated one from the Materials Project", "space_group": "P2_1/c", "cell": {"a": 5.192, "b": 9.736, "c": 7.463, "beta": 109.8}, "sites": [["Mg", "4e", 0.0213, 0.0113, 0.2448], ["Fe", "4e", 0.3983, 0.2451, 0.6037], ["F", "4e", 0.1087, 0.1106, 0.5839], ["F", "4e", 0.1449, 0.105, 0.9917], ["F", "4e", 0.2917, 0.6352, 0.3436], ["F", "4e", 0.3249, 0.183, 0.3349], ["F", "4e", 0.3538, 0.5971, 0.8032]]}}, "notes_on_the_results": {"notes": ["DFT reaches this structure both by itself and after a learned potential has taken the relaxation's first steps. No distortion of lower symmetry was looked for, except any that an order of spins or orbitals brings, so the crystal may be unstable against one.", "Through its 6 F, Mg shares edges with 1 Mg and 1 Fe, and corners with 5 Fe. Through its 6 F, Fe shares an edge with 1 Mg, and corners with 5 Mg and 2 Fe (Fe–F–Fe 136°).", "Another structure of this formula, one from the Materials Project in space group C2/c, lies 2 meV per atom above the crystal, which counts as a tie, and has nearly the same volume.", "Occupations of the d shells' natural orbitals, out of 1 for each spin, with U = 2.5 eV on Fe: Fe, majority 0.99 × 5 and minority 0.21, 0.17, 0.09, 0.08, 0.07.", "The band gap is indirect, from Γ to the zone-boundary point k = (0.5, 0, −0.5). The least direct gap lies at the zone-boundary point k = (0, 0, 0.5). Here k is in the reciprocal axes of the conventional cell."]}, "run_times": {"relaxation_and_ground_state": ["The learned potential PET-OMat, first guess at the structure, which DFT may not use (28 atoms): 12 s on 4 vCPUs (AMD EPYC).", "r²SCAN+U single point, 22 runs (spin-polarised): from 10 s (28 atoms, 36 k-points) to 64 s (28 atoms, 108 k-points) on 16 vCPUs, summing to 8.3 min.", "r²SCAN+U single point (28 atoms, 36 k-points, light settings): 26 s on 4 vCPUs (Intel Xeon).", "r²SCAN+U relaxation, 3 runs (28 atoms, spin-polarised): from 17 s (20 k-points, 5 steps) to 39 s (36 k-points, 5 steps) on 16 vCPUs (Intel Xeon), summing to 87 s.", "r²SCAN+U single point with band energies, 2 runs (28 atoms, 108 k-points, spin-polarised): 56 s (bands at 16 k-points) and 87 s (bands at 75 k-points) on 16 vCPUs (Intel Xeon).", "Together these used 3.3 vCPU-hours."]}}